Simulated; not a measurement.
{"formula": "EuZn2P2", "space_group": "P-3m1", "property": "sound speeds, the Debye temperature, and rough estimates of the thermal conductivity", "method": {"name": "Christoffel's equation for sound, starting from the crystal as relaxed in RPBE", "program": "dft", "run_in": "RPBE", "by_quantity": ["Debye temperature, longitudinal speed of sound, transverse speed of sound: RPBE, from the elastic constants"], "in_general": "The elastic constants, from strained cells in the ground state's own method, give the speeds and the Debye temperature. Cahill's model gives the conductivity of a glass, and Slack's formula a rough one for the crystal, with no scattering calculated and the anharmonicity guessed from Poisson's ratio. In our test on 51 measured crystals, with r²SCAN's elastic constants, Slack's was typically off by a factor of 2.6, either way. The ground state's own program gives the stresses. Our own scripts fit the elastic constants to them, and apply the published formulas."}, "values": {"longitudinal_sound_speed_of_a_polycrystal_in_km/s": 4.49, "shear_sound_speed_of_a_polycrystal_in_km/s": 2.68, "Debye_mean_of_the_sound_speeds_in_km/s": 2.96, "highest_sound_speed_in_any_direction_in_km/s": 4.74, "lowest_sound_speed_in_any_direction_in_km/s": 2.47, "acoustic_impedance_of_a_polycrystal_in_MRayl": 24.9, "Debye_temperature_from_the_elastic_constants_in_K": 321, "least_lattice_thermal_conductivity_at_300_K_by_Cahill's_model_in_W/(m_K)": 0.68, "lattice_thermal_conductivity_at_300_K_by_Slack's_formula_in_W/(m_K)": null}, "structure": {"cell": {"a": 4.134, "c": 6.967}, "sites": [["Eu", "1a", 0, 0, 0], ["Zn", "2d", "1/3", "2/3", 0.366], ["P", "2d", "1/3", "2/3", 0.7323]], "relaxed_in": "RPBE", "starting_structure": "a calculated one from the Materials Project"}, "notes_on_the_results": {"notes": ["Sound, from the elastic constants by the DFT code's RPBE: in a polycrystal 4.49 km/s lengthwise and 2.68 in shear, from a bulk modulus of 58.7 GPa, a shear modulus of 39.9 GPa and a density of 5.55 g/cm³. Its acoustic impedance is 24.9 MRayl.", "The three waves' speeds in km/s are 4.66, 2.98 and 2.47 along a; 4.25, 2.59 and 2.59 along c. Over all directions they range from 2.47 to 4.74.", "Debye temperature: 321 K, from a mean speed of 2.96 km/s, which is over the single crystal's directions and weights the slowest waves most.", "Cahill's model gives 0.68 W/(m K) at 300 K for the conductivity that its lattice would have as a glass, which is roughly the least that it could have.", "In RPBE it is a metal, whose electrons carry and scatter heat, so Slack's estimate is left out."]}, "run_times": {"this_calculation": ["RPBE relaxation in a fixed cell for the elastic constants, 5 runs (5 atoms, 2,560 k-points, spin-polarised): from 23 s (2 steps) to 3.9 min (4 steps) on 16 vCPUs, summing to 12 min."]}}